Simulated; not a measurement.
{"formula": "C6H4Cl2N2NiO", "space_group": "P2/c", "property": "magnetic ground state among collinear orders", "method": {"name": "r²SCAN+rVV10", "program": "dft", "known_error": "On insulators without a U in our tests, it told rightly whether a magnet has a net moment or is an antiferromagnet in 124 of 135, missed measured ordered moments by 0.4 μB on average, and gave an order to 9 of 22 that really have none. Its competing phases and elements may have used one too. Put on one zero, their energies agreed within 0.13 meV per atom in nine of ten, but about one magnetic run in fifty ended in another state."}, "notes": ["The moments are spins alone, and a site's is that within a sphere whose radius is about 0.4 of its atom's shortest bond.", "Without a U, the gap in r²SCAN+rVV10 of a compound with moments on an open d shell can be several times too narrow."], "caution": "Some of these results are doubtful; see the notes after them.", "structure": {"cell": {"a": 3.496, "b": 8.856, "c": 11.833, "beta": 95.26}, "sites": [["Ni", "2a", 0, 0, 0], ["C", "4g", 0.0283, 0.249, 0.1908], ["C", "4g", 0.0378, 0.4847, 0.6917], ["C", "4g", 0.0674, 0.3854, 0.131], ["O", "2e", 0, 0.02, 0.25], ["N", "4g", 0.0391, 0.1066, 0.157], ["H", "4g", 0.072, 0.3763, 0.6514], ["H", "4g", 0.1258, 0.3835, 0.043], ["Cl", "4g", 0.4848, 0.1646, 0.9375]], "relaxed_in": "r²SCAN+rVV10", "starting_structure": "a measured one from the Crystallography Open Database"}, "values": {"magnetic_order": "antiferromagnetic", "kind_of_order_is_decided_in_this_method": true, "net_moment_μB_per_formula_unit": 0.0, "site_moments_μB": {"Ni": [1.59, -1.59], "N": [0.04, -0.04], "Cl": [0.12, -0.12]}, "list_of_orders": [{"order": "the ground state's order (spins opposed in none of the Ni–Ni pairs at 3.50 Å, all at 5.92 Å and none at 8.86 Å)", "energy_meV_per_magnetic_atom": -2.8}, {"order": "spins opposed in none of the Ni–Ni pairs at 3.50 Å, all at 5.92 Å and all at 8.86 Å", "energy_meV_per_magnetic_atom": -2.7}, {"order": "spins opposed in none of the Ni–Ni pairs at 3.50 Å, half at 5.92 Å and none at 8.86 Å", "energy_meV_per_magnetic_atom": -1.4}, {"order": "spins opposed in none of the Ni–Ni pairs at 3.50 Å, half at 5.92 Å and all at 8.86 Å", "energy_meV_per_magnetic_atom": -1.3}, {"order": "parallel spins", "energy_meV_per_magnetic_atom": 0}, {"order": "spins opposed in all of the Ni–Ni pairs at 3.50 Å, all at 5.92 Å and all at 8.86 Å", "energy_meV_per_magnetic_atom": 10.6}]}, "ground_state": {"method": "r²SCAN+rVV10", "program": "dft", "energy_above_hull_meV_per_atom": 385}, "notes_on_the_results": {"notes": ["By their coarse meshes of k-points, the list's energies can be several meV off.", "Spins are parallel out to 3.50 Å, and opposed in all of the Ni–Ni pairs at 5.92 Å and in all at 6.59 Å. The spins form alternating (001) layers, 5.9 Å apart.", "This is the lowest state found from 15 collinear starts. The list's distances and energies, per Ni, are from rougher runs with fewer k-points, on the structure relaxed from parallel spins. With the two compared states relaxed and with the full k-points, this state lies 2.9 meV per Ni below parallel spins. The list leaves out further states, from +0.1 up."]}}